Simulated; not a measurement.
{"property": "XPS core-level shifts at a defect", "host": "zinc-blende InP", "formula": "InP", "space_group": "F-43m", "defect": "N on a site of P next to O on a site of P", "symbol": "N_P–O_P(+1)", "charge": 1, "series": ["Core-level shifts of N in zinc-blende InP", "Core-level shifts of O in zinc-blende InP", "Core-level shifts of the host's atoms around a guest on a site of P next to O on a site of P in zinc-blende InP"], "method": "Every value is calculated by DFT, and not measured, in the plane-wave PAW program VASP 6.6.1. The cell has 216 sites, on a lattice from r²SCAN in our DFT code, with one mean-value k-point, a cutoff of 410 eV and the PAW files In, N, O and P_GW. The In that gets a hole has In_d instead, whose d shell is in the valence, both with the hole and without, but not in the relaxation or the table of atoms. The start is the lowest state of this charge in an earlier search of many sites, shapes and spins, in r²SCAN and HSE06. Its relaxation is in the meta-GGA r²SCAN, as a closed shell. That state's bonds, charges and core levels are used to choose at most three atoms, within 5.5 Å of the defect. On that structure, r²SCAN, the screened hybrid HSE06 and the GGA PBEsol give each one's binding energy as the difference of two total energies (ΔSCF), without and with a whole core hole. Its electron leaves the cell, the valence electrons relax, and the atoms and the other core electrons are held. The hole has no spin, and there is no spin–orbit coupling. Such an energy holds a constant of the PAW file, so only its shift is given, from a reference in the same supercell. Our own code aligns each cell with the perfect one by its far atoms' core levels, and takes out the potential of a charged defect's images, as Kumagai and Oba's point charges (Phys. Rev. B 89, 195205) in the crystal's calculated static permittivity. Bader charges are from critic2, with the smooth valence density summed in the whole density's basins, so they can differ from all-electron ones. The warm-ups start from neutral atoms' density, which in a charged cell draws a harmless warning from VASP's mixer (BRMIX).", "definitions": "A positive shift is to a higher binding energy. It's that between two peaks of one sample, with one Fermi level, in the limit of few defects. A defect that moves the Fermi level also moves all the peaks together, which isn't counted. A charged defect's own potential is counted, with no screening by free carriers or by a nearby defect of the other sign. The initial-state part is from the Kohn–Sham core level in the ground state, and the screening part is the rest, which is negative where the electrons screen the hole better than at the reference. The final state is the one that an SCF with a closed shell reached, and there are no satellites, widths or intensities. Few atoms lie beside a dilute defect, so a shift doesn't show that its peak could be seen. A small v is a vacancy.", "lab_check": "This method missed its lab check, whose mark was a mean miss of 25%. On 36 shifts of a host's atom with one or two known bonds changed, r²SCAN's mean miss was 0.63 eV, or 56% of the measured shifts' mean size (59% in HSE06 and 52% in PBEsol). Of the 34 that were measured at 0.3 eV or more, it gave 33 the right sign and 1 almost no shift, but it gave the smaller shift of Si–H in silicon the wrong sign. All are lines of O, C, Si, Ge or As, so no metal's line was checked, and none was measured at a lone defect in a bulk crystal. They are of the same bond at a surface, at an interface or in a film, where its strain, screening and charge differ. Our shift was too large in 13 of the 14 where our defect was charged (mostly O–H), and too small in 15 of the 22 where it was neutral. On 6 shifts between two forms of a guest, mostly in heavily doped or implanted samples, r²SCAN's mean miss was 2.55 eV (89%), with every sign right. Most of that miss is from two shifts in SiO₂ between forms of opposite charge, which it made about 2.5 times too large.", "known_error": "In our tests in r²SCAN, a cell about twice as large moved 35 shifts at 16 charged defects by a mean 0.02 eV (1.5% of their mean size) and at most 0.08, and 12 shifts at 6 neutral ones by a mean 0.04 eV (6%) and at most 0.15, at a deep defect in silicon. A cutoff of 600 eV with harder PAW files for the light elements moved 20 shifts by a mean 0.01 eV (0.7%). Like atoms' core levels in the perfect cells differ by up to 0.04 eV, and mostly by under 0.01, so a shift of under 0.1 eV means little. Searching 61 defects again, with three times the random moves, found a lower state at 7 of their 183 stable charges (4%).", "notes": ["With one k-point, atoms that should be alike beside a deep defect in silicon can differ in their places and shifts, and the most shifted of them is the one given. This host's narrow gap probably gives it the same error."], "lines": [{"line": "N 1s", "atom": "N1", "which": "the defect's own N", "neighbours_in_r²SCAN": "4 In at 2.19 to 2.28 Å", "Bader_charge_in_r²SCAN_e": -1.25, "against": "the line of N_P(0) in the same crystal", "shift_eV": {"r²SCAN": 0.35, "HSE06": 0.37, "PBEsol": 0.32}, "agreement_between_methods": "The three methods agree on the sign. They span 0.05 eV, or 14% of their mean size.", "parts_in_r²SCAN_eV": {"initial_state": 0.36, "screening": -0.01}, "alignment_and_images_included_in_r²SCAN_eV": 0.14, "reference_sites_in_r²SCAN": [{"neighbours": "4 In at 2.25 Å", "Bader_charge_e": -1.27}]}, {"line": "O 1s", "atom": "O2", "which": "the defect's own O", "neighbours_in_r²SCAN": "3 In at 2.22 to 2.23 Å", "Bader_charge_in_r²SCAN_e": -1.13, "against": "the line of O_P(+1) in the same crystal", "shift_eV": {"r²SCAN": -0.42, "HSE06": -0.45, "PBEsol": -0.4}, "agreement_between_methods": "The three methods agree on the sign. They span 0.05 eV, or 12% of their mean size.", "parts_in_r²SCAN_eV": {"initial_state": -0.57, "screening": 0.15}, "alignment_and_images_included_in_r²SCAN_eV": -0.03, "reference_sites_in_r²SCAN": [{"neighbours": "4 In at 2.34 Å", "Bader_charge_e": -1.14}]}, {"line": "In 3d", "atom": "In3", "which": "the In whose bonds the defect changes most, or one of several such, which is on or near a site of its own, 2.2 Å from the nearest part of the defect", "neighbours_in_r²SCAN": "1 N at 2.19 Å and 2 P at 2.54 Å", "Bader_charge_in_r²SCAN_e": 0.98, "against": "the line of In in the perfect crystal", "note": "With the hole the lowest empty level lies only 0.17 eV in PBEsol above the highest filled one, at this k-point. So some charge may have fallen towards that hole, or another final state may lie close by, and this shift is less sure.", "shift_eV": {"r²SCAN": 0.93, "HSE06": 1.03, "PBEsol": 0.8}, "agreement_between_methods": "The three methods agree on the sign. They span 0.23 eV, or 25% of their mean size.", "parts_in_r²SCAN_eV": {"initial_state": 0.84, "screening": 0.09}, "alignment_and_images_included_in_r²SCAN_eV": 0.11, "reference_sites_in_r²SCAN": [{"neighbours": "4 P at 2.56 Å", "Bader_charge_e": 0.82}]}], "structure_in_r²SCAN": {"shape": "One N lies on a 4-fold site of P, with 4 In at 2.19 to 2.28 Å. One O lies on a 4-fold site of P, with 3 In at 2.22 to 2.23 Å. Those two atoms are 4.43 Å apart.", "largest_force_eV_per_Å": 0.03, "triplet_above_the_closed_shell_at_this_structure_and_k_point_eV": 1.24, "references": {"N_P(0)": "One N lies on a 4-fold site of P, with 4 In at 2.25 Å.", "O_P(+1)": "One O lies on a 4-fold site of P, with 4 In at 2.34 Å."}, "primitive_cell_Å": ["2.9534 -2.9534 0.0000", "-2.9534 0.0000 -2.9533", "2.9534 2.9534 0.0000"], "supercell_matrix": [[-3, -6, -3], [-3, 0, 3], [-3, 0, -3]], "nearest_image_Å": 17.7}, "run_times": ["r²SCAN relaxation in VASP, with core levels and a triplet's single point, 3 runs (216 atoms): 1,974 to 12,576 s each on 16 vCPUs (AMD EPYC).", "r²SCAN relaxation of the perfect cell in VASP, with core levels (216 atoms): 463 s on 16 vCPUs (Intel Xeon).", "r²SCAN single point in VASP, and its Bader charges in critic2, 4 runs (216 atoms): 436 to 877 s each on 16 vCPUs (AMD EPYC, Intel Xeon).", "r²SCAN single points without a core hole and with each, in VASP, from a semilocal warm-up, 6 runs (216 atoms): 1,301 to 2,206 s each on 16 vCPUs (AMD EPYC, Intel Xeon).", "HSE06 single point without a core hole, in VASP, from a semilocal warm-up, 6 runs (216 atoms): 1,694 to 3,259 s each on 16 vCPUs (AMD EPYC, Intel Xeon).", "HSE06 single point with a core hole, in VASP, from a semilocal warm-up, 7 runs (216 atoms): 1,981 to 3,082 s each on 16 vCPUs (AMD EPYC, Intel Xeon).", "PBEsol single points without a core hole and with each, in VASP, from a semilocal warm-up, 6 runs (216 atoms): 555 to 1,431 s each on 16 vCPUs (AMD EPYC).", "PBEsol single point without a core hole, in VASP, from a semilocal warm-up (216 atoms): 196 s on 16 vCPUs (Intel Xeon)."]}